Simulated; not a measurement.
{"formula": "HoPS", "space_group": "Pnma", "property": "band gap", "method": {"name": "HSE06, without phonons or spin–orbit coupling", "program": "our DFT code", "known_error": "In our tests on six semiconductors with 4f electrons in the core, HSE06's gap was narrower than the measured one, mostly an edge of absorption, by 0.35 eV on average and by up to 0.6."}, "notes": ["Real 4f levels can lie within the gap, and absorb light below it.", "Coordinates of k are in the reciprocal axes of the conventional cell.", "The remaining notes are on the crystal's structure and ground state.", "Ho is calculated as trivalent, with its 4f electrons held in the core, so their moment and levels are left out. Its PAW file is pslibrary's, regenerated with an added f projector that was set by agreement with VASP."], "structure": {"cell": {"a": 5.332, "b": 5.298, "c": 16.621}, "sites": [["Ho", "4c", 0.0126, 0.25, 0.1465], ["Ho", "4c", 0.4853, 0.25, 0.8619], ["P", "8d", 0.2066, 0.5372, 0.9973], ["S", "4c", 0.0091, 0.25, 0.3158], ["S", "4c", 0.4866, 0.25, 0.689]], "relaxed_in": "r²SCAN", "starting_structure": "a calculated one from the Materials Project"}, "values": {"band_gap_eV": 0.79, "gap_type": "direct", "valence_top_at": "zone-boundary point k = (0.5, 0, 0)", "conduction_bottom_at": "zone-boundary point k = (0.5, 0, 0)", "least_direct_gap_eV": 0.79}, "ground_state": {"method": "r²SCAN", "program": "our DFT code", "energy_above_hull_meV_per_atom": 0, "band_gap_eV": 0.43, "magnetic_order_without_4f_moments": "none"}, "notes_on_the_results": {"notes": ["The valence bands are as high at the zone-boundary point k = (0.5, 0, 0.5), to within 0.01 eV."]}, "run_times": {"this_property": ["Our DFT code, HSE06 single point with band energies (24 atoms, 36 k-points, bands at 4 k-points): 4.0 min on 32 vCPUs (AMD EPYC)."]}}